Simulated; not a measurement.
{"formula": "Ce2Ir5B2", "space_group": "R-3m", "property": "plasma frequency and Fermi velocity", "method": {"name": "r²SCAN", "program": "The DFT code and BoltzTraP2 26.3.1", "known_error": "In our tests on 28 metals, its plasma frequencies missed the measured ones by 13% in the median and were mostly too high, most of all in the magnets Fe and FeSn, at 1.7 and 2.6 times the measured."}, "notes": ["BoltzTraP2 interpolated the bands from 598 irreducible k-points. The sums over the Fermi surface are at 300 K, without spin–orbit coupling. The plasma frequency is Drude's, unscreened. All electrons are taken to have one mean free path λ, which isn't calculated. Correlations that make electrons heavier are left out.", "These are the figures of the magnetic order that is given, and can change much with that order.", "Where Ce's 4f states lie at the Fermi level, their correlation can make the real velocity and plasma frequency far lower.", "The remaining notes are on the crystal's structure and ground state.", "r²SCAN leaves the 4f electron of trivalent Ce at the Fermi level, which can make an insulator a metal. A partly filled 4f shell has several states in r²SCAN, and a calculation can end in one that is up to 0.1 eV per atom above the lowest.", "r²SCAN can give a metal moments that are too large, or that the real one lacks, and can choose the wrong order."], "caution": "The crystal's structure or ground state is in some doubt; see the notes after the results.", "values": {"plasma_frequency_eV": 1.71, "rms_fermi_velocity_1e5_m_per_s": 1.77, "resistivity_times_mean_free_path_1e-16_ohm_m2": 35.6, "lowest_plasma_frequency_eV": 1.62, "highest_plasma_frequency_eV": 1.87, "resistivity_times_mean_free_path_along_best_axis_1e-16_ohm_m2": 28.7, "resistivity_times_mean_free_path_along_worst_axis_1e-16_ohm_m2": 40.5, "spin_polarisation_of_current_percent": -57}, "structure": {"cell": {"a": 5.492, "c": 31.444}, "sites": [["Ce", "6c", 0, 0, 0.3476], ["Ce", "6c", 0, 0, 0.4499], ["Ir", "3a", 0, 0, 0], ["Ir", "9d", 0.5, 0, 0.5], ["Ir", "18h", 0.164, 0.836, 0.929], ["B", "6c", 0, 0, 0.1177], ["B", "6c", 0, 0, 0.2167]], "relaxed_in": "r²SCAN", "starting_structure": "a measured one from the Crystallography Open Database"}, "ground_state": {"method": "r²SCAN", "program": "dft", "energy_above_hull_meV_per_atom": 0, "magnetic_order": "ferromagnetic", "kind_of_order_is_decided_in_this_method": false}, "notes_on_the_results": {"notes": ["The plasma frequency is 1.62 eV in the ab plane and 1.87 along c, with a root mean square of 1.71.", "The resistivity times λ is 40.5 × 10⁻¹⁶ Ω m² in the ab plane and 28.7 along c, with a harmonic mean of 35.6.", "The mean plasma frequency is 0.79 eV for the majority spin and 1.51 eV for the minority spin, which add in squares. In these sums the two spins have 0.30 and 0.24 states per eV and atom, with root-mean-square velocities of 1.11 and 2.34 × 10⁵ m/s. With one relaxation time, the current's spin polarisation is 57%, in favour of the minority spin.", "The remaining notes are on the crystal's structure and ground state.", "The magnetic order is undecided, since the lowest states are too close to rank with confidence."]}, "run_times": {"this_property": ["r²SCAN single point with band energies, 8 runs (18 atoms, 392 k-points, spin-polarised): from 75 s (bands at 42 k-points) to 2.6 min (bands at 320 k-points) on 16 vCPUs (AMD EPYC), summing to 17 min.", "BoltzTraP2, band interpolation and Boltzmann transport, 4 runs (18 atoms): from 6 s (21 bands, 264 irreducible k-points) to 8 s (22 bands, 598 irreducible k-points) on 4 vCPUs (Intel Xeon), summing to 29 s.", "Together these used 4.6 vCPU-hours."]}}